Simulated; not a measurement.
{"formula": "Ce3Al", "space_group": "P6_3/mmc", "property": "sound speeds, the Debye temperature, and rough estimates of the thermal conductivity", "method": {"name": "Christoffel's equation for sound, starting from the crystal as relaxed in PBE+D3", "program": "dft", "in_general": "The elastic constants, from strained cells in the ground state's own method, give the speeds and the Debye temperature. Cahill's model gives the conductivity of a glass, and Slack's formula a rough one for the crystal, with no scattering calculated and the anharmonicity guessed from Poisson's ratio. In our test on 51 measured crystals, with r²SCAN's elastic constants, Slack's was typically off by a factor of 2.6, either way. The ground state's own program gives the stresses. Our own scripts fit the elastic constants to them, and apply the published formulas."}, "values": {"longitudinal_sound_speed_of_a_polycrystal_in_km/s": null, "shear_sound_speed_of_a_polycrystal_in_km/s": null, "Debye_mean_of_the_sound_speeds_in_km/s": null, "highest_sound_speed_in_any_direction_in_km/s": null, "lowest_sound_speed_in_any_direction_in_km/s": null, "acoustic_impedance_of_a_polycrystal_in_MRayl": null, "Debye_temperature_from_the_elastic_constants_in_K": null, "least_lattice_thermal_conductivity_at_300_K_by_Cahill's_model_in_W/(m_K)": null, "lattice_thermal_conductivity_at_300_K_by_Slack's_formula_in_W/(m_K)": null}, "structure": {"cell": {"a": 6.61, "c": 5.084}, "sites": [["Ce", "6h", 0.8198, 0.6396, 0.25], ["Al", "2c", "1/3", "2/3", 0.25]], "relaxed_in": "PBE+D3", "starting_structure": "a measured one from the Crystallography Open Database"}, "notes_on_the_results": {"notes": ["Sound, from the elastic constants by the DFT code's PBE+D3: not settled. Two cells with opposite strains lie on average 1.26 meV per atom lower than they would if their stress were linear in the strain, so the stresses give no reliable elastic constants. That happens where a strain of that size tips the atoms towards another arrangement."]}, "run_times": {"this_calculation": ["PBE+D3 relaxation in a fixed cell for the elastic constants, 5 runs (8 atoms, 1,300 k-points): from 8 s (2 steps) to 3.5 min (11 steps) on 16 vCPUs (AMD EPYC), summing to 7.3 min.", "PBE+D3 single point for the elastic constants (8 atoms, 1,300 k-points): 18 s on 4 vCPUs (AMD EPYC).", "Together these used 2.0 vCPU-hours."]}}